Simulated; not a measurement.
{"formula": "Ba3SeO6", "space_group": "R-3", "property": "band gap", "method": {"name": "HSE06, without phonons or spin–orbit coupling, but for the values that name the coupling", "program": "dft"}, "notes": ["Coordinates of k are in the reciprocal axes of the conventional cell."], "structure": {"cell": {"a": 6.13, "c": 14.603}, "sites": [["Ba", "3a", 0, 0, 0], ["Ba", "6c", 0, 0, 0.2531], ["Se", "3b", 0, 0, 0.5], ["O", "18f", 0.0591, 0.4831, 0.2385]], "relaxed_in": "r²SCAN", "starting_structure": "a calculated one, made by putting other elements into a structure from the Materials Project or the Crystallography Open Database and relaxing it with the learned potential PET-OMat"}, "values": {"band_gap_eV": 4.67, "gap_type": "direct", "valence_top_at": "zone-boundary point k = (0, 0.5, 1)", "conduction_bottom_at": "zone-boundary point k = (0, 0.5, 1)", "least_direct_gap_eV": 4.67, "band_gap_with_spin_orbit_eV": 4.67}, "ground_state": {"method": "r²SCAN", "program": "dft", "energy_above_hull_meV_per_atom": 2, "band_gap_eV": 3.48, "magnetic_order": "none"}, "notes_on_the_results": {"notes": ["Spin–orbit coupling doesn't change the gap in r²SCAN on this structure, and so is taken not to change HSE06's."], "on_the_method": {"known_error": "In our tests on crystals other than halides to which it gave 4 to 6 eV, HSE06 missed 14 measured band gaps by 0.4 eV on average, nearly always too narrow, and 28 edges of absorption by as much, either way."}}, "run_times": {"this_property": ["HSE06 single point with band energies (10 atoms, 3×3×3 k-mesh, bands at 3 k-points): 9 s on 16 vCPUs (AMD EPYC).", "r²SCAN+SOC single point with band energies (10 atoms, 4×4×4 k-mesh, with a search for the band edges over many further k-points): 9 s on 16 vCPUs (AMD EPYC).", "Together these used 4.8 vCPU-minutes.", "Of these, the runs added for a study of the band edges with spin–orbit coupling (methods run: r²SCAN+SOC) used 2.4 vCPU-minutes.", "A calculation may also rest on runs that weren't added for it."]}}